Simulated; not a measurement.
{"material": "amorphous Er₀.₅Si₀.₅O₁.₂₇N₀.₃₂ on monolayer MoS₂", "family": "amorphous insulators on monolayer channels", "design": {"channel": "MoS2", "host": "Er", "guest": "Si", "share": 0.5, "nitrogen": 0.2}, "what": "one periodic stack of amorphous Er₀.₅Si₀.₅O₁.₂₇N₀.₃₂ and monolayer MoS₂, with two interfaces", "formula": "Er23Mo12H8N15O62S24Si23", "method": "A stack is periodic, with one perfect trigonal prismatic sheet of 12 formula units between the two faces of a film of the insulator. The film was melted and quenched alone by the learned potential PET-MAD, with every mass set to 25 u, and four hydrogens on each face, which extra anions balance (two H₂O in an oxide). Restraints kept it within 21 Å, the anions apart, and each hydrogen on an anion near its face. That potential, with D3's dispersion, laid the sheet on the film and set the stack's height. Then r²SCAN+rVV10 relaxed its atoms for up to about eight steps at Γ, and r²SCAN at one other k-point lined up the sheet and the film's middle by the potentials at their atoms. The insulator's edges are medians over 6 cells of the glass alone, which PET-MAD quenched and r²SCAN relaxed. They are from PBE0 with 1/ε∞ of exact exchange, in one snapshot of PET-MAD's zero-point and 300 K vibrations. The sheet is cut from the 2H crystal, as r²SCAN+rVV10 relaxes that. Its edges are the free sheet's in HSE06, each moved as spin–orbit coupling moves r²SCAN's. The code is our DFT code, but for the crystal, the spin–orbit shifts and the glass's ε∞, which are VASP's.", "check_against_measurements": {"summary": "This method failed its check, against 20 barriers for holes by photoemission on MoS₂ and WS₂ of one or more layers. A change of insulator was 1.31 eV off (root mean square), where 0.5 was allowed and predicting no change gives 1.28. The values were 1.0 eV off, and the worst, one each of TiO₂ and ZnO, 2.5 eV. Three changes of channel on silica were 0.95 eV off, against 0.57. Six conduction edges by internal photoemission were from 0.4 eV too low to 1.4 eV too high. These figures are from before hydrogen was tethered to the anions in the melt. The channel's gap, which the barrier for electrons subtracts, is unchecked, as are the density, the permittivity and the bonds.", "properties": {}}, "known_limit": "Where our DFT code holds a lanthanide's 4f shell in the core, it uses pslibrary's PAW files with an added f projector. That projector was set by agreement with VASP, so a repeat in VASP isn't wholly independent.", "caveats": ["The barriers rest on the dipoles of the film's faces, which the potential and the assumed amount of hydrogen set, and the standard errors leave that out. The potential feels no long-range field, and nothing keeps a film unpolarised. So a stack's barriers are for the film's middle, between faces whose own can differ by 2 eV. An insulator that is grown on a sheet may meet it quite differently, and its screening of the sheet's gap isn't included.", "A stack has a gap if r²SCAN gives it over 0.3 eV at its one k-point. The others are averaged in, and the mean is unsound if they are the majority.", "The learned potential treated Er as Y. DFT has Er with its 4f shell in the core, so the edges leave out any 4f levels.", "By our own rule, a cell is partly crystallised if its cations' strongest Bragg peak is over half a perfect crystal's. Glassy ones have 0.15 to 0.4 of it, and some lie between.", "The hybrid's gaps of these glasses can miss those of real films by about 2 eV either way. Silica's is 9.9 eV against a measured 8.9 (Afanas'ev and Stesmans, 2000).", "The quick quench leaves defects in some films, such as molecules of water, or silicon with under four anions."], "against_photoemission": "This very pair wasn't compared. In the check's SiO₂ on monolayer MoS₂, the insulator's conduction edge over the channel's valence edge is 1.41 eV above one group's measured value. In the check's SiO₂ on multilayer MoS₂, the insulator's conduction edge over the channel's valence edge is 0.97 eV above one group's measured value. Nitrogen moves the valence edge, and this design may miss by another amount.", "this_stack": {"electron_barrier_ev": 3.112, "hole_barrier_ev": 0.468, "r2scan_gap_at_one_k_point_ev": 0.916}, "mean_of_all_stacks": {"electron_barrier_ev": 2.751, "hole_barrier_ev": 0.829, "percent_with_a_gap": 93.75}, "partly_crystallised": false, "strongest_bragg_peak_of_the_cations": 0.194, "closest_pair_across_without_hydrogen": {"atoms": "S–O", "angstrom": 2.79}, "hydrogens_on_no_anion": 0, "oxygens_with_two_or_more_hydrogens": 0, "silicons_with_under_four_anions": 0, "quench_ps": 14.7, "structure_from_learned_potential": {"lattice_angstrom": [[11.0, 0.0, 0.0], [-5.5, 9.526, 0.0], [0.0, 0.0, 24.111]], "sites_fractional": [["Mo", 0.1656, 0.6885, 0.0626], ["S", 0.8329, 0.3555, 0.9966], ["S", 0.8316, 0.3536, 0.1259], ["Mo", 0.3321, 0.0209, 0.0604], ["S", 0.9986, 0.6863, 0.9977], ["S", 0.998, 0.6884, 0.1264], ["Mo", 0.1658, 0.1872, 0.0603], ["S", 0.8321, 0.8543, 0.9969], ["S", 0.8334, 0.8549, 0.1245], ["Mo", 0.3318, 0.5217, 0.0607], ["S", 0.0003, 0.1896, 0.9961], ["S", 0.0002, 0.188, 0.1252], ["Mo", 0.4996, 0.8553, 0.0611], ["S", 0.165, 0.5246, 0.9982], ["S", 0.167, 0.5214, 0.1262], ["Mo", 0.4986, 0.3538, 0.0612], ["S", 0.166, 0.0206, 0.9957], ["S", 0.1669, 0.0221, 0.1248], ["Mo", 0.6645, 0.6867, 0.061], ["S", 0.3325, 0.3548, 0.9962], ["S", 0.3303, 0.3543, 0.1248], ["Mo", 0.8335, 0.0227, 0.0608], ["S", 0.499, 0.6882, 0.9963], ["S", 0.4983, 0.6877, 0.1253], ["Mo", 0.6667, 0.1884, 0.0608], ["S", 0.3314, 0.8535, 0.9966], ["S", 0.334, 0.8569, 0.126], ["Mo", 0.8314, 0.5204, 0.0618], ["S", 0.4999, 0.1886, 0.9965], ["S", 0.499, 0.1845, 0.1246], ["Mo", 0.0006, 0.8547, 0.061], ["S", 0.6654, 0.5207, 0.9969], ["S", 0.6651, 0.5217, 0.1259], ["Mo", 0.9994, 0.3553, 0.0614], ["S", 0.6666, 0.0226, 0.9972], ["S", 0.6672, 0.0228, 0.1252], ["Er", 0.6075, 0.5921, 0.7062], ["O", 0.4055, 0.7528, 0.6481], ["N", 0.6311, 0.9576, 0.8661], ["Si", 0.2751, 0.146, 0.7804], ["Si", 0.9292, 0.3394, 0.7688], ["O", 0.0524, 0.1821, 0.3731], ["Er", 0.6191, 0.2893, 0.824], ["Er", 0.9005, 0.8833, 0.7822], ["O", 0.1812, 0.9263, 0.4356], ["O", 0.9008, 0.8992, 0.4007], ["Si", 0.7456, 0.1548, 0.6131], ["O", 0.37, 0.0134, 0.6689], ["Er", 0.9277, 0.0494, 0.4597], ["O", 0.4364, 0.5648, 0.4574], ["O", 0.5297, 0.809, 0.5506], ["O", 0.393, 0.2893, 0.5152], ["Er", 0.614, 0.0348, 0.3881], ["O", 0.2478, 0.1354, 0.8488], ["N", 0.9436, 0.5652, 0.6157], ["O", 0.0525, 0.3581, 0.3046], ["O", 0.5962, 0.0385, 0.2791], ["O", 0.0059, 0.5144, 0.2317], ["O", 0.7659, 0.4831, 0.8685], ["O", 0.7246, 0.4009, 0.4476], ["Si", 0.0686, 0.5125, 0.2921], ["O", 0.9306, 0.7801, 0.8774], ["O", 0.1905, 0.429, 0.6814], ["O", 0.8649, 0.6771, 0.6958], ["O", 0.6162, 0.6863, 0.6242], ["O", 0.2468, 0.1545, 0.6086], ["O", 0.49, 0.3147, 0.2333], ["O", 0.4185, 0.3958, 0.6808], ["O", 0.9588, 0.5241, 0.3389], ["O", 0.8331, 0.3669, 0.5428], ["Si", 0.8475, 0.5574, 0.7428], ["Er", 0.5333, 0.5162, 0.5354], ["Si", 0.9467, 0.2046, 0.3327], ["O", 0.1845, 0.4438, 0.8937], ["O", 0.8215, 0.9663, 0.5467], ["Si", 0.7673, 0.0738, 0.8214], ["N", 0.1785, 0.9684, 0.7605], ["O", 0.9143, 0.0711, 0.8373], ["O", 0.998, 0.8386, 0.6051], ["O", 0.9246, 0.2297, 0.7222], ["Si", 0.2594, 0.9089, 0.7163], ["O", 0.3504, 0.8369, 0.4508], ["O", 0.9196, 0.2206, 0.595], ["Si", 0.9144, 0.622, 0.8598], ["Er", 0.4068, 0.9247, 0.5933], ["N", 0.6804, 0.9444, 0.4554], ["Si", 0.4216, 0.1644, 0.3769], ["Si", 0.9847, 0.7162, 0.646], ["O", 0.9459, 0.2575, 0.4826], ["O", 0.4511, 0.0733, 0.8666], ["O", 0.8151, 0.5908, 0.2669], ["O", 0.2184, 0.6371, 0.3098], ["O", 0.3712, 0.5602, 0.5758], ["Er", 0.5003, 0.7749, 0.784], ["Er", 0.174, 0.7314, 0.3835], ["O", 0.9236, 0.9953, 0.699], ["Er", 0.6004, 0.4698, 0.3015], ["O", 0.7231, 0.6365, 0.4796], ["Si", 0.3379, 0.9792, 0.4622], ["Er", 0.5932, 0.2508, 0.5124], ["Er", 0.6608, 0.7352, 0.4026], ["N", 0.4815, 0.1196, 0.4337], ["O", 0.6816, 0.449, 0.7459], ["Si", 0.8022, 0.575, 0.4404], ["Si", 0.4865, 0.703, 0.6065], ["O", 0.0813, 0.4243, 0.8019], ["Si", 0.8935, 0.6372, 0.3257], ["O", 0.1111, 0.4603, 0.549], ["O", 0.0392, 0.7842, 0.3297], ["O", 0.3148, 0.2237, 0.3853], ["O", 0.4089, 0.5624, 0.7477], ["Er", 0.0025, 0.0451, 0.6091], ["O", 0.7305, 0.0287, 0.653], ["Si", 0.8197, 0.0604, 0.7106], ["Er", 0.2509, 0.8625, 0.8383], ["O", 0.917, 0.6697, 0.7929], ["Er", 0.9342, 0.4116, 0.426], ["Er", 0.0715, 0.7928, 0.5204], ["O", 0.8292, 0.2125, 0.3718], ["N", 0.6307, 0.4133, 0.5855], ["N", 0.6392, 0.077, 0.5562], ["O", 0.6711, 0.8551, 0.2324], ["O", 0.2236, 0.7406, 0.5594], ["N", 0.3261, 0.0224, 0.5297], ["N", 0.07, 0.6332, 0.8696], ["O", 0.2079, 0.0676, 0.2671], ["Er", 0.4906, 0.2506, 0.6662], ["Er", 0.3016, 0.4286, 0.3889], ["O", 0.4862, 0.5499, 0.3441], ["Si", 0.2973, 0.4057, 0.7192], ["O", 0.3139, 0.6899, 0.8407], ["N", 0.7086, 0.9815, 0.7621], ["Si", 0.6908, 0.963, 0.2818], ["Er", 0.1328, 0.2561, 0.8482], ["Er", 0.2955, 0.6283, 0.4975], ["O", 0.6857, 0.7308, 0.7756], ["O", 0.1386, 0.7691, 0.6785], ["O", 0.8623, 0.0819, 0.2866], ["Er", 0.1657, 0.572, 0.6315], ["O", 0.4409, 0.2055, 0.7621], ["O", 0.1698, 0.5277, 0.4214], ["Si", 0.1607, 0.5494, 0.8547], ["N", 0.7944, 0.242, 0.8142], ["O", 0.3396, 0.8524, 0.7571], ["O", 0.5444, 0.2557, 0.332], ["O", 0.6424, 0.8786, 0.3405], ["O", 0.9283, 0.4708, 0.7363], ["Er", 0.1071, 0.0031, 0.3553], ["Si", 0.2695, 0.1432, 0.5426], ["N", 0.7189, 0.2736, 0.6451], ["N", 0.2238, 0.2646, 0.763], ["N", 0.7664, 0.6006, 0.3729], ["Si", 0.6731, 0.953, 0.5247], ["Si", 0.9599, 0.3277, 0.5423], ["O", 0.1053, 0.0737, 0.5194], ["Er", 0.4306, 0.0994, 0.2607], ["Si", 0.7836, 0.4209, 0.6026], ["O", 0.3369, 0.0092, 0.3434], ["N", 0.977, 0.6332, 0.4525], ["H", 0.1732, 0.1011, 0.2377], ["H", 0.4642, 0.333, 0.1975], ["H", 0.932, 0.5397, 0.2334], ["H", 0.7515, 0.8736, 0.2102], ["H", 0.3887, 0.1073, 0.8793], ["H", 0.6634, 0.919, 0.8975], ["H", 0.9219, 0.8026, 0.9154], ["H", 0.5721, 0.995, 0.884]]}, "structure_after_r2scan": {"lattice_angstrom": [[11.0, 0.0, 0.0], [-5.5, 9.526, 0.0], [0.0, 0.0, 24.111]], "sites_fractional": [["Mo", 0.1699, 0.7096, 0.0602], ["S", 0.8381, 0.378, 0.9937], ["S", 0.836, 0.3753, 0.1236], ["Mo", 0.3365, 0.0427, 0.0578], ["S", 0.0035, 0.7086, 0.9954], ["S", 0.0025, 0.7096, 0.1247], ["Mo", 0.1699, 0.2097, 0.0581], ["S", 0.8362, 0.876, 0.9942], ["S", 0.837, 0.8766, 0.1232], ["Mo", 0.336, 0.5434, 0.0583], ["S", 0.0035, 0.2108, 0.9935], ["S", 0.004, 0.2102, 0.1234], ["Mo", 0.5037, 0.8767, 0.0586], ["S", 0.1697, 0.5458, 0.9949], ["S", 0.1708, 0.5427, 0.1242], ["Mo", 0.5032, 0.3763, 0.0588], ["S", 0.1689, 0.0419, 0.9934], ["S", 0.171, 0.0438, 0.123], ["Mo", 0.669, 0.7091, 0.0589], ["S", 0.3371, 0.3768, 0.9935], ["S", 0.3357, 0.3762, 0.1231], ["Mo", 0.8372, 0.0439, 0.0587], ["S", 0.5031, 0.7097, 0.9935], ["S", 0.5019, 0.7092, 0.1232], ["Mo", 0.6709, 0.2103, 0.0581], ["S", 0.3351, 0.8743, 0.9937], ["S", 0.3383, 0.8785, 0.1239], ["Mo", 0.836, 0.5426, 0.0595], ["S", 0.5039, 0.211, 0.9933], ["S", 0.5033, 0.2071, 0.1225], ["Mo", 0.0035, 0.8761, 0.0591], ["S", 0.6701, 0.5431, 0.9943], ["S", 0.6689, 0.5427, 0.124], ["Mo", 0.0041, 0.3776, 0.0589], ["S", 0.6708, 0.0439, 0.9941], ["S", 0.6705, 0.0442, 0.1232], ["Er", 0.6088, 0.5826, 0.7016], ["O", 0.4057, 0.7522, 0.6484], ["N", 0.6295, 0.9445, 0.8639], ["Si", 0.2798, 0.1426, 0.7815], ["Si", 0.9278, 0.3289, 0.7677], ["O", 0.0455, 0.1707, 0.3748], ["Er", 0.6217, 0.2796, 0.8255], ["Er", 0.895, 0.8709, 0.7798], ["O", 0.1817, 0.9205, 0.4365], ["O", 0.8974, 0.8924, 0.4023], ["Si", 0.7476, 0.1473, 0.6121], ["O", 0.3777, 0.0187, 0.6686], ["Er", 0.9221, 0.0438, 0.46], ["O", 0.4295, 0.5542, 0.4621], ["O", 0.5231, 0.804, 0.5501], ["O", 0.3911, 0.2821, 0.52], ["Er", 0.6074, 0.0265, 0.39], ["O", 0.2509, 0.1369, 0.8497], ["N", 0.9513, 0.5555, 0.6186], ["O", 0.046, 0.3539, 0.3091], ["O", 0.5868, 0.0356, 0.2829], ["O", 0.0004, 0.508, 0.235], ["O", 0.7697, 0.4751, 0.8662], ["O", 0.7235, 0.3955, 0.4512], ["Si", 0.0634, 0.5083, 0.2959], ["O", 0.9236, 0.771, 0.8736], ["O", 0.1935, 0.4213, 0.6789], ["O", 0.8667, 0.671, 0.6937], ["O", 0.6138, 0.6813, 0.6229], ["O", 0.2168, 0.1382, 0.6068], ["O", 0.4847, 0.3161, 0.2384], ["O", 0.4236, 0.3827, 0.6788], ["O", 0.9534, 0.5196, 0.3427], ["O", 0.8355, 0.3598, 0.5432], ["Si", 0.8476, 0.5485, 0.7397], ["Er", 0.5288, 0.5075, 0.5397], ["Si", 0.9406, 0.1986, 0.3362], ["O", 0.1832, 0.4357, 0.8924], ["O", 0.8149, 0.957, 0.5447], ["Si", 0.7668, 0.0622, 0.8196], ["N", 0.1885, 0.9642, 0.7624], ["O", 0.9154, 0.0611, 0.8349], ["O", 0.9927, 0.8254, 0.6019], ["O", 0.9256, 0.2192, 0.7219], ["Si", 0.266, 0.9087, 0.7149], ["O", 0.3488, 0.8313, 0.4519], ["O", 0.9209, 0.2104, 0.5933], ["Si", 0.9169, 0.6166, 0.8566], ["Er", 0.4034, 0.9203, 0.5938], ["N", 0.6747, 0.9365, 0.4547], ["Si", 0.4221, 0.1661, 0.3822], ["Si", 0.9887, 0.7097, 0.6446], ["O", 0.951, 0.2547, 0.4818], ["O", 0.4505, 0.0655, 0.8653], ["O", 0.8093, 0.5898, 0.2711], ["O", 0.2123, 0.635, 0.313], ["O", 0.3675, 0.5572, 0.5773], ["Er", 0.5006, 0.7633, 0.7781], ["Er", 0.1687, 0.7237, 0.3876], ["O", 0.9244, 0.9834, 0.698], ["Er", 0.5976, 0.4687, 0.3071], ["O", 0.7139, 0.6278, 0.4825], ["Si", 0.3379, 0.9745, 0.4644], ["Er", 0.5935, 0.2497, 0.5158], ["Er", 0.6607, 0.7322, 0.4054], ["N", 0.4828, 0.1165, 0.4375], ["O", 0.6811, 0.4371, 0.7408], ["Si", 0.7984, 0.5698, 0.4443], ["Si", 0.4852, 0.7013, 0.6064], ["O", 0.0798, 0.4134, 0.801], ["Si", 0.8897, 0.6345, 0.33], ["O", 0.1131, 0.4563, 0.5492], ["O", 0.037, 0.7806, 0.3345], ["O", 0.3142, 0.2239, 0.391], ["O", 0.4147, 0.5559, 0.7419], ["Er", 0.9893, 0.027, 0.6069], ["O", 0.7342, 0.0199, 0.6511], ["Si", 0.8219, 0.0503, 0.7091], ["Er", 0.2623, 0.8549, 0.8337], ["O", 0.9127, 0.6606, 0.7901], ["Er", 0.9321, 0.4083, 0.4285], ["Er", 0.0748, 0.7938, 0.5201], ["O", 0.8227, 0.205, 0.376], ["N", 0.6382, 0.4131, 0.5878], ["N", 0.6358, 0.0711, 0.5563], ["O", 0.6642, 0.8678, 0.229], ["O", 0.2232, 0.7369, 0.5594], ["N", 0.319, 0.0141, 0.5317], ["N", 0.0748, 0.6312, 0.8665], ["O", 0.2052, 0.0622, 0.2721], ["Er", 0.5175, 0.2522, 0.675], ["Er", 0.3026, 0.4263, 0.3949], ["O", 0.4851, 0.5476, 0.3496], ["Si", 0.301, 0.396, 0.7154], ["O", 0.3155, 0.6791, 0.8356], ["N", 0.7095, 0.9699, 0.7602], ["Si", 0.6841, 0.9629, 0.2837], ["Er", 0.1314, 0.2487, 0.8447], ["Er", 0.2939, 0.6251, 0.4992], ["O", 0.6839, 0.7185, 0.7711], ["O", 0.145, 0.7723, 0.6763], ["O", 0.8552, 0.0812, 0.2882], ["Er", 0.1721, 0.5661, 0.63], ["O", 0.4478, 0.2024, 0.7651], ["O", 0.1672, 0.5246, 0.4237], ["Si", 0.1618, 0.5417, 0.8522], ["N", 0.7914, 0.23, 0.8127], ["O", 0.3478, 0.8486, 0.7536], ["O", 0.543, 0.2588, 0.3365], ["O", 0.6403, 0.8739, 0.3414], ["O", 0.9297, 0.4628, 0.7367], ["Er", 0.1067, 0.9972, 0.3607], ["Si", 0.259, 0.1334, 0.543], ["N", 0.7263, 0.2676, 0.6457], ["N", 0.2299, 0.261, 0.7623], ["N", 0.7617, 0.5955, 0.3768], ["Si", 0.6673, 0.9464, 0.5239], ["Si", 0.9632, 0.3217, 0.5421], ["O", 0.0977, 0.0588, 0.5147], ["Er", 0.4289, 0.1045, 0.268], ["Si", 0.79, 0.416, 0.6036], ["O", 0.3385, 0.0132, 0.3473], ["N", 0.9749, 0.6294, 0.4548], ["H", 0.1647, 0.0909, 0.2431], ["H", 0.4451, 0.3339, 0.2059], ["H", 0.9276, 0.5347, 0.2362], ["H", 0.7417, 0.8538, 0.2202], ["H", 0.3859, 0.1001, 0.8751], ["H", 0.661, 0.9027, 0.8944], ["H", 0.9244, 0.7991, 0.9114], ["H", 0.5714, 0.9819, 0.8824]]}, "definitions": "The barrier for holes is the channel's valence edge less the insulator's, and that for electrons is the insulator's conduction edge less the channel's. By our own rule, the glass's valence edge passes over one filled level for every 20 anions, which in oxides usually puts it 0.2 to 0.7 eV under the highest, and with nitrogen can put it further. Its conduction edge passes over up to as many empty levels that are spread over fewer than ten atoms.", "run_times": ["r²SCAN and HSE06 on the channel in our DFT code, 2 runs (3 to 12 atoms): 8 to 30 s each on 16 vCPUs (AMD EPYC, Intel Xeon).", "melt, quench and vibrations of the glass with PET-MAD, 6 runs (109 atoms): 1,514 to 2,383 s each on 4 vCPUs (AMD EPYC).", "r²SCAN relaxation of the glass in our DFT code, 6 runs (109 atoms): 130 to 353 s each on 16 vCPUs (AMD EPYC).", "levels of the glass in our DFT code, once with HSE06 and twice with dielectric-dependent PBE0, 6 runs (109 atoms): 195 to 494 s each on 16 vCPUs (AMD EPYC).", "melt and quench of the film with PET-MAD, 16 runs (131 atoms): 1,074 to 2,327 s each on 4 vCPUs (AMD EPYC, Intel Xeon).", "relaxation of the sheet on the film with PET-MAD and D3, 16 runs (167 atoms): 267 to 628 s each on 4 vCPUs (AMD EPYC, Intel Xeon).", "r²SCAN+rVV10 relaxation of the stack in our DFT code, 16 runs (167 atoms): 68 to 155 s each on 16 vCPUs (AMD EPYC, Intel Xeon)."]}